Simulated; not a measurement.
{"formula": "Cu1.875Au0.125O", "space_group": "Pn-3m", "property": "random alloy", "of": {"alloy": "(Cu1-xAux)2O", "x": 0.062}, "method": {"name": "r²SCAN on a special quasirandom cell of 120 atoms, at 0 K and without the entropy of mixing; the gap is HSE06's without spin–orbit coupling, self-consistent on one k-point, plus what a dense mesh adds in the end members, and with degenerate band edges averaged", "program": "The DFT code, and icet 4.0 for the arrangement", "known_error": "In our tests on 80 compounds of Cu or Ag, HSE06 missed the measured gap by 0.35 eV on average, and was usually too narrow."}, "notes": ["In our tests two codes' mixing energies differed by up to 1.3 meV per atom, which here would be 0.03 eV in the interaction parameter.", "The cell holds only 5 Au atoms, so it is a rough stand-in for a random alloy, above all for the bowing.", "The distances are means over each shared site's 2 nearest atoms.", "The formation energy is relative to fcc Cu, fcc Au and O₂ molecules.", "r²SCAN binds monovalent Cu in oxides too weakly against divalent Cu and the metal, by about 0.1 eV for each Cu atom in our test against measurement. So it makes Cu₂O unstable against CuO and Cu, though the real one is stable."], "structure": {"origin_choice": 2, "cell": {"a": 4.277}, "sites": [[{"Cu": 0.938, "Au": 0.062}, "4b", 0, 0, 0], ["O", "2a", 0.25, 0.25, 0.25]], "relaxed_in": "r²SCAN", "starting_structure": "one between the relaxed Cu2O and Au2O, both begun in the structure of Cu2O, which is a measured one from the Crystallography Open Database"}, "values": {"band_gap_eV": 1.93, "band_gap_with_spin_orbit_eV": 1.83, "gap_type": "direct", "valence_top_at": "Γ", "conduction_bottom_at": "Γ", "bowing_at_this_x_eV": 0.65, "bowing_with_spin_orbit_eV": 0.54, "end_members_gaps_in_this_structure_eV": {"Cu2O": 2.03, "Au2O": 1.12}, "mixing_energy_meV_per_atom": -2.3, "interaction_parameter_eV_per_shared_site": -0.059, "formation_energy_eV_per_atom": -0.456, "density_g_per_cm3": 6.78, "volume_Å3_per_atom": 13.04, "volume_above_vegards_law_percent": 0.1, "mean_nearest_neighbour_distances_Å": {"Cu–O": 1.84, "Au–O": 2.05}}, "ground_state": {"method": "r²SCAN", "program": "dft", "energy_above_hull_meV_per_atom": 65}, "notes_on_the_results": {"notes": ["The gap with spin–orbit coupling is HSE06's, less the 0.10 eV that the coupling takes from r²SCAN's gap in this cell.", "By a learned potential, Au2O would distort in this structure and gain 1 meV per atom. Its energy and volume leave that out, while the alloy's cell was free to distort, so the mixing energy may be too low, and the departure from Vegard's law may be the distortion's.", "Among measured and predicted phases the hull is of CuO (C2/c), Cu3Au (Pm-3m) and Cu, and lies 67 meV per atom below the end members in this structure, from which the mixing energy is taken.", "The structure is the supercell's average, in Cu2O's symmetry, and the atoms lie up to 0.28 Å from its sites. A learned potential took the relaxation's first steps, and DFT finished it."]}, "run_times": {"this_property": ["r²SCAN single point, 4 runs (6 atoms): from 3 s (432 k-points) to 6 s (160 k-points) on 4 vCPUs (AMD EPYC), summing to 16 s.", "r²SCAN relaxation (6 atoms, 256 k-points, 5 steps): 7 s on 4 vCPUs (AMD EPYC).", "r²SCAN single point with band energies, 3 runs (6 atoms): from 4 s (20 k-points, bands at 1 k-point) to 8 s (250 k-points, bands at 78 k-points) on 4 vCPUs (AMD EPYC), summing to 18 s.", "The learned potential PET-MAD, first guess at the structure, which DFT may not use (6 atoms): 16 s on 4 vCPUs (AMD EPYC).", "r²SCAN single point, 8 runs (6 atoms): from 4 s (108 k-points, light settings) to 7 s (160 k-points) on 4 vCPUs (AMD EPYC), summing to 47 s.", "r²SCAN relaxation, 3 runs (6 atoms): from 6 s (5×5×5 k-mesh, 2 steps) to 8 s (256 k-points, 4 steps) on 4 vCPUs (AMD EPYC), summing to 21 s.", "r²SCAN relaxation (120 atoms, 2×2×2 k-mesh, 4 steps): 2.3 min on 16 vCPUs (AMD EPYC).", "r²SCAN single point with band energies, 3 runs (6 atoms): from 5 s (256 k-points, bands at 3 k-points) to 9 s (256 k-points, bands at 72 k-points) on 4 vCPUs (AMD EPYC), summing to 19 s.", "r²SCAN single point with band energies (120 atoms, 1 k-point, bands at 1 k-point): 35 s on 16 vCPUs (AMD EPYC).", "The learned potential PET-MAD, relaxations of the shaken end members, with the choice of their supercell (120 atoms): 6.3 min on 4 vCPUs (AMD EPYC).", "HSE06 single point with band energies, 2 runs (6 atoms, bands at 1 k-point): 10 s (20 k-points) and 16 s (256 k-points) on 16 vCPUs (AMD EPYC).", "HSE06 single point with band energies, 2 runs (6 atoms, bands at 1 k-point): 12 s (128 k-points) and 12 s (20 k-points) on 16 vCPUs (AMD EPYC).", "icet and the learned potential PET-MAD, search for a special quasirandom structure, and its relaxation to start DFT from (120 atoms): 2.4 min on 4 vCPUs (AMD EPYC).", "r²SCAN+SOC single point with band energies (6 atoms, 20 k-points, bands at 1 k-point): 8 s on 4 vCPUs (AMD EPYC).", "r²SCAN+SOC single point with band energies (6 atoms, 20 k-points, bands at 1 k-point): 8 s on 4 vCPUs (AMD EPYC).", "r²SCAN+SOC single point with band energies (120 atoms, 1 k-point, bands at 1 k-point): 2.3 min on 16 vCPUs (AMD EPYC).", "HSE06 single point with unfolded bands (120 atoms, 1 k-point, bands at 1 k-point): 22 min on 32 vCPUs (AMD EPYC).", "Together these used 14 vCPU-hours.", "Its runs, timed or not, include those on its pure end members."]}}